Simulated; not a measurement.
{"formula": "EuIrSiN", "space_group": "P4/nmm", "property": "magnetic ground state among collinear orders", "method": {"name": "r²SCAN", "program": "dft", "known_error": "On compounds whose moments are Eu's in our tests, it told rightly whether a magnet has a net moment or is an antiferromagnet in 40 of 65, gave a net moment to 25 of the 51 antiferromagnets, and gave moments to all 6 that have no magnetic order. Its competing phases and elements may have used any of our builds. Put on one zero, their energies agreed within 0.13 meV per atom in nine of ten, but about one magnetic run in fifty ended in another state."}, "notes": ["The moments are spins alone, and a site's is that within a sphere whose radius is about 0.4 of its atom's shortest bond.", "The values with spin–orbit coupling rest on a further run, with no atom moved and the spins started along c. All the others leave it out.", "r²SCAN can make the volume of a compound of divalent Eu 5% too small. It also binds trivalent Eu too weakly, by about 0.6 eV for each Eu atom beyond its usual error, in our test against measurement.", "r²SCAN can choose the wrong magnetic order in a metal."], "caution": "Some of these results are doubtful; see the notes after them.", "structure": {"origin_choice": 2, "cell": {"a": 3.962, "c": 8.247}, "sites": [["Eu", "2c", 0.25, 0.25, 0.3477], ["Ir", "2a", 0.75, 0.25, 0], ["Si", "2c", 0.25, 0.25, 0.844], ["N", "2c", 0.25, 0.25, 0.637]], "relaxed_in": "r²SCAN", "starting_structure": "a guess, made by putting other elements into another crystal's structure, and relaxing or resizing it with learned potentials"}, "values": {"magnetic_order": "antiferromagnetic", "kind_of_order_is_decided_in_this_method": true, "net_moment_μB_per_formula_unit": 0.0, "site_moments_μB": {"Eu": [6.47, -6.47], "N": [0.1, -0.1]}, "with_spin_orbit": {"sizes_of_spin_moments_μB": {"Eu": 6.43}}, "without_it_on_the_same_k_points": {"sizes_of_spin_moments_μB": {"Eu": 6.47}}, "list_of_orders": [{"order": "the ground state's order (spins opposed in none of the Eu–Eu pairs at 3.77 Å, none at 5.62 Å and all at 6.36 Å)", "energy_meV_per_magnetic_atom": -2.8}, {"order": "parallel spins", "energy_meV_per_magnetic_atom": 0}, {"order": "spins opposed in half of the Eu–Eu pairs at 3.77 Å, all at 5.62 Å and half at 6.36 Å", "energy_meV_per_magnetic_atom": 3.8}, {"order": "spins opposed in half of the Eu–Eu pairs at 3.77 Å, half at 5.62 Å and half at 6.36 Å", "energy_meV_per_magnetic_atom": 9.8}]}, "ground_state": {"method": "r²SCAN", "program": "dft", "energy_above_hull_meV_per_atom": 0}, "notes_on_the_results": {"notes": ["By their coarse meshes of k-points, the list's energies can be several meV off.", "Spins are parallel out to 5.60 Å, and opposed in all of the Eu–Eu pairs at 6.38 Å and in none at 6.75 Å. The spins form (001) layers 2.5 to 5.7 Å apart, two up and two down. The pairs that N bridges at over 140° are Eu–N–Eu at 5.60 Å (175°), all parallel.", "This is the lowest state found from seven collinear starts. The list's distances and energies, per Eu, are from rougher runs with fewer k-points, on the structure relaxed from parallel spins. With the two compared states relaxed and with the full k-points, this state lies 5.9 meV per Eu below parallel spins. The list leaves out further states, from +13.1 up.", "r²SCAN puts europium's filled 4f states too high, which often closes a gap. In that functional the crystal's electrons nearly fill whole bands, so the real one may well be a semiconductor.", "Spin–orbit coupling takes the ground state's density of states at the Fermi level from 0.64 to 0.86 per eV per atom. So large a change may come from a sharp peak, and is then unreliable."]}}